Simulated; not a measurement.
{"formula": "VO2", "space_group": "Cc", "property": "Bader charges", "method": {"name": "r²SCAN+U (U = 1 eV on V), with Bader's analysis of the density", "program": "our DFT code", "known_error": "In our tests on over 100 crystals, our DFT code's and VASP's mean charges of an element differed by 0.01 e in the median, and by about 0.3 e at most, in perchlorates, where our DFT code's match a calculation with all the electrons."}, "notes": ["Sites are numbered by element in the order of the structure's list, and are given only where an element's atoms differ by 0.05 e or more.", "A Bader charge is not an oxidation state: in a salt it's usually smaller, and in an alloy it also counts how the atoms share the space.", "Our own script averages the atoms' charges, and gives any maximum of the density on a bond between two like atoms of a non-metal or metalloid to those atoms.", "The remaining notes are on the crystal's structure and ground state.", "r²SCAN+U can choose the wrong magnetic order, or give one to a crystal that really has none.", "A U can give moments to a compound with one d electron that really has none, as it does the metal SrVO₃, and VO₂, whose ions really pair."], "caution": "The crystal's structure or ground state is in some doubt; see the notes after the results.", "values": {"mean_charges_e": {"V": 2.21, "O": -1.11}, "charges_of_unlike_sites_e": {"O1": -1.1, "O2": -1.08, "O3": -1.13, "O4": -1.12, "O5": -1.11, "O6": -1.1}, "mean_basin_volumes_Å3": {"V": 7.1, "O": 13.5}}, "structure": {"cell": {"a": 5.531, "b": 8.154, "c": 9.052, "beta": 91.67}, "sites": [["V", "4a", 0, 0.0716, 0], ["V", "4a", 0.0132, 0.4318, 0.9934], ["V", "4a", 0.24, 0.2387, 0.2544], ["O", "4a", 0.0513, 0.2528, 0.8625], ["O", "4a", 0.1734, 0.0766, 0.37], ["O", "4a", 0.1848, 0.4174, 0.3799], ["O", "4a", 0.3185, 0.0775, 0.0889], ["O", "4a", 0.3222, 0.4198, 0.0937], ["O", "4a", 0.4518, 0.2496, 0.6291]], "relaxed_in": "r²SCAN+U (U = 1 eV on V)", "starting_structure": "a calculated one from the Alexandria database"}, "ground_state": {"method": "r²SCAN+U", "program": "our DFT code", "energy_above_hull_meV_per_atom": 80, "magnetic_order": "ferromagnetic"}, "notes_on_the_results": {"notes": ["The remaining notes are on the crystal's structure and ground state.", "The crystal lies 80 meV per atom above another structure of this formula, one from our own calculations in space group P2_1/c.", "Another structure of this formula, a measured one (COD 3000344) in space group P2_1/c, lies 71 meV per atom below the crystal."]}, "run_times": {"this_property": ["Our DFT code, r²SCAN+U single point with Bader charges (18 atoms, 192 k-points, spin-polarised): 58 s on 16 vCPUs (AMD EPYC)."]}}